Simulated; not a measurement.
{"formula": "CaCu4ZnGa2", "space_group": "R-3m", "property": "plasma frequency and Fermi velocity", "method": {"name": "r²SCAN", "program": "The DFT code and BoltzTraP2 26.3.1", "known_error": "In our tests on 28 metals, its plasma frequencies missed the measured ones by 13% in the median and were mostly too high, most of all in the magnets Fe and FeSn, at 1.7 and 2.6 times the measured."}, "notes": ["BoltzTraP2 interpolated the bands from 1456 irreducible k-points. The sums over the Fermi surface are at 300 K, without spin–orbit coupling. The plasma frequency is Drude's, unscreened. All electrons are taken to have one mean free path λ, which isn't calculated. Correlations that make electrons heavier are left out."], "structure": {"cell": {"a": 4.121, "c": 25.699}, "sites": [["Ca", "3a", 0, 0, 0], ["Cu", "6c", 0, 0, 0.1335], ["Cu", "6c", 0, 0, 0.4084], ["Zn", "3b", 0, 0, 0.5], ["Ga", "6c", 0, 0, 0.2429]], "relaxed_in": "r²SCAN", "starting_structure": "a calculated one from the Alexandria database"}, "values": {"plasma_frequency_eV": 6.48, "rms_fermi_velocity_1e5_m_per_s": 8.53, "resistivity_times_mean_free_path_1e-16_ohm_m2": 10.6, "lowest_plasma_frequency_eV": 4.46, "highest_plasma_frequency_eV": 7.29, "resistivity_times_mean_free_path_along_best_axis_1e-16_ohm_m2": 8.92, "resistivity_times_mean_free_path_along_worst_axis_1e-16_ohm_m2": 16.7}, "ground_state": {"method": "r²SCAN", "program": "dft", "energy_above_hull_meV_per_atom": 112, "magnetic_order": "none"}, "notes_on_the_results": {"notes": ["The plasma frequency is 7.29 eV in the ab plane and 4.46 along c, with a root mean square of 6.48. On their own k-mesh, these sums have 0.35 states per eV and atom at the Fermi level.", "The resistivity times λ is 8.92 × 10⁻¹⁶ Ω m² in the ab plane and 16.7 along c, with a harmonic mean of 10.6."]}, "run_times": {"this_property": ["r²SCAN single point with band energies (8 atoms, 432 k-points, bands at 80 k-points): 24 s on 4 vCPUs (Intel Xeon).", "r²SCAN single point with band energies, 7 runs (8 atoms, 432 k-points): from 7 s (bands at 198 k-points) to 16 s (bands at 320 k-points) on 16 vCPUs, summing to 85 s.", "BoltzTraP2, band interpolation and Boltzmann transport, 4 runs (8 atoms, 6 bands): from 16 s (198 irreducible k-points) to 28 s (1,456 irreducible k-points) on 4 vCPUs (AMD EPYC), summing to 80 s.", "Together these used 30 vCPU-minutes."]}}